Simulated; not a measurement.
{"formula": "BaFeO3", "space_group": "P6_3/mmc", "property": "lattice thermal conductivity", "of": {"temperature_K": 300}, "method": {"name": "harmonic phonons by finite displacements in r²SCAN+U", "program": "Our DFT code for the forces and phonopy 4.13 for the interpolation, with our own scripts for the force constants and sums", "known_error": "In our tests of r²SCAN, 11 of 136 crystals with a measured structure had an imaginary mode, and in 7 crystals whose lowest mode was at 20i to 73i cm⁻¹, VASP's lay within 9 cm⁻¹ of it."}, "notes": ["The electrons are smeared by 0.15 eV, which weakens any anomaly that comes from the Fermi surface.", "r²SCAN can invent an imaginary mode in a magnetic metal: in our test it gave a stable ferromagnet (hcp Co) a large one, in two programs.", "The k-points can move a metal's low modes far: in our tests a denser mesh raised one by half in one metal, and made a large imaginary one real in another.", "The remaining notes are on the crystal's structure and ground state.", "r²SCAN+U can choose the wrong magnetic order, or give one to a crystal that really has none."], "caution": "Some of these results are doubtful; see the notes after them.", "values": {"conductivity_W_per_m_K": null}, "structure": {"cell": {"a": 5.665, "c": 13.858}, "sites": [["Ba", "2b", 0, 0, 0.25], ["Ba", "4f", "1/3", "2/3", 0.0903], ["Fe", "2a", 0, 0, 0], ["Fe", "4f", "1/3", "2/3", 0.6554], ["O", "6h", 0.5188, 0.0376, 0.25], ["O", "12k", 0.1685, 0.337, 0.5815]], "relaxed_in": "r²SCAN+U (U = 2.5 eV on Fe)", "starting_structure": "a calculated one from the Materials Project"}, "ground_state": {"method": "r²SCAN+U", "program": "our DFT code", "energy_above_hull_meV_per_atom": 21, "magnetic_order": "antiferromagnetic", "kind_of_order_is_decided_in_this_method": false}, "notes_on_the_results": {"notes": ["No conductivity was calculated, since the Boltzmann equation needs every phonon to be real.", "The imaginary modes weren't calculated again with more k-points, although too few can make one where the bands are steep.", "There are imaginary modes at 4 of the 4 wavevectors that were calculated. The lowest calculated mode is 478i cm⁻¹ at M. It has 93% of its kinetic energy on O. O moves furthest. So the crystal, as calculated, would distort at 0 K.", "The remaining notes are on the crystal's structure and ground state.", "The crystal lies 21 meV per atom above another structure of this formula, in space group R3m.", "The magnetic order is undecided, since the lowest states are too close to rank with confidence.", "The Fe ions lie on a symmetry axis and, by a rough count from the net moment, may have their d level partly filled, and no run started from a Jahn–Teller distortion that alternates from ion to ion. So r²SCAN+U could have missed a gap that needs such a distortion, or an order of the orbitals or charges.", "The crystal comes out as a metal with its U, which suits insulators: a U favours moments, and an order of charges or orbitals that would open a gap can be missed."]}, "run_times": {"this_property": ["Our DFT code, r²SCAN+U single point, 50 runs (spin-polarised): from 36 s (30 atoms, 192 k-points) to 8.8 min (60 atoms, 96 k-points) on 16 vCPUs, summing to 3.4 h.", "phonopy, phonon spectrum and thermal properties from given force constants (30 atoms): 3 s on 4 vCPUs (AMD EPYC).", "phonopy, phonon density of states from given force constants (30 atoms): 2 s on 4 vCPUs (AMD EPYC).", "Together these used 54 vCPU-hours."]}}